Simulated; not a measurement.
{"material": "NbSi₂ on Ga₂AsSb(001)", "family": "semiconductors under one contact", "design": {"semiconductor": "Ga2AsSb", "face": "(001)", "contact": "NbSi2"}, "name": "NbSi₂ on Ga₂AsSb(001)", "semiconductor": "Ga2AsSb", "semiconductor_face": "(001)", "contact": "NbSi2", "contact_structure": "CrSi₂ type", "contact_space_group": "P6_222", "spin": "none, so any magnetic order is left out", "terminating_element": null, "segregated_element": null, "method": "Periodic cells of alternating semiconductor and contact, each with two interfaces and its own orientation of the contact, which takes the strain. The learned potential PET-MAD chose each cell's endings and arrangement. Our DFT code then relaxed all but the semiconductor's middle in r²SCAN (PAW, 480 eV). A barrier joins r²SCAN's Fermi level to the bulk's HSE06 band edges through the electrostatic potential in that middle, with spin–orbit coupling in the valence edge. It and the interface energy are means of the cell's two interfaces. The interface energy is against the bulk semiconductor and the strained contact, whose strain energy is the learned potential's, at the chemical potentials given, which are in the middle of any range that is left free, and against the pure element for any added atoms. That with no reservoir has each cell at the potentials that favour it least, of those that the two crystals allow with the difference between the two mixed elements held as given. A relaxation has settled once its forces are under 0.12 eV/Å and the next step promises under 0.03 eV, or once they are under 0.35 eV/Å and two steps have gained under 0.03 eV.", "check_against_measurements": {"summary": "The calculated electron barriers were compared with 84 published values, for cleanly laid metals and a few silicides on 16 semiconductors, and their difference between two semiconductors under one contact was 0.42 eV off (root mean square), or 0.38 eV without two partly finished cases. Diamond, SiC, GaN and ZnO were then set aside, as their barriers had been 0.6 to 1.2 eV off in separate checks of changing the contact, and on the other eleven it was 0.30 eV off, against 0.58 eV for predicting none, with barriers that were 0.16 eV too low on average, and nearly 0.4 eV on ZnS, ZnTe and CdTe. The difference between two contacts on one III–V crystal was worse than predicting none, and so was that between two nitrides or other such compounds on Si or Ge. On Ge, counting a later comparison, six of the seven contacts that were calculated under 0.35 eV measure 0.49 to 0.60. The ordered alloys, InAs, GaSb, AlSb, AlP, BP, BAs, BeTe, CdSe, the polar faces of CdS, compound contacts on any of these but Si and Ge, hole barriers, interface energies and the effect of changing the face are unchecked.", "properties": {"electron barrier": {"bar": "missed, with an error in a change of 0.42 eV, against a bar of 0.40 and 1.50 for predicting no change, once two partly finished cases are counted", "least_change_taken_as_resolved": "0.45 eV"}}, "failed": {"a barrier's change between two contacts on one III–V crystal": "an error in a change of 0.22 eV, against a bar of 0.40 and 0.17 for predicting no change", "a barrier's change between two nitrides or other such compounds on Si or Ge": "an error in a change of 0.36 eV, against a bar of 0.40 and 0.26 for predicting no change"}}, "notes": ["with one cell, the barrier is that of the arrangement found, and another search could give a different one", "arsenic's chemical potential is against its layers as r²SCAN relaxed them, which lie much further apart than in grey arsenic", "every interface is clean and at 0 K; the search lets the outer 3 to 4 Å of each crystal mix, which for a reactive metal can take up most or all of the contact, as that may be only 11 Å thick", "the search is short and can miss the lowest arrangement, and the barriers have no image lowering or band bending", "the k-mesh is shifted to leave out the zone's centre, so states at a band's very edge aren't sampled; a negative barrier means that the Fermi level lies in the band, and its size is rough", "VASP supplied the band edges' small steps from the k-mesh to the true extrema, and the spin–orbit shift", "the two mixed elements' chemical potentials differ as the energies of formation of GaAs and GaSb do, or as nearly as the contact allows", "Ga₂AsSb is an ordered crystal, which stands for the alloy with equal parts", "a parent compound's calculated gap is 0.2 to 0.4 eV too narrow, so this crystal's is probably narrower than the real alloy's"], "caution": "Some of these results are doubtful; see the notes after them.", "electron_barrier_eV": 0.09, "hole_barrier_eV": 0.32, "hse06_band_gap_eV": 0.41, "interface_energy_J_per_m2": 1.48, "interface_energy_with_no_reservoir_J_per_m2": 1.57, "values_are": "means over the cells", "cells_without_a_result": 0, "barrier_standard_error_eV": 0.14, "barrier_standard_error_is": "from the 0.14 eV by which such a contact's cells usually scatter", "chemical_potentials_against_the_elements_eV": {"Ga": -0.2, "As": -0.63, "Sb": -0.2, "Nb": -0.8, "Si": -0.4}, "cells": [{"contact_face": "(0001)", "contact_strains_percent": [4.5, 0.5], "area_angstrom2": 104.6, "formula": "As24Ga54Nb45Sb32Si88", "electron_barrier_eV": 0.09, "hole_barrier_eV": 0.32, "interface_energy_J_per_m2": 1.48, "k_mesh": [4, 2, 1], "largest_force_eV_per_angstrom": 0.015, "relaxation_settled": true, "thickest_mixed_layer_angstrom": 0.0, "contact_atoms": 133, "contact_atoms_over_3.6_angstrom_from_the_semiconductors": 99, "structure_from_the_learned_potential": {"lattice_angstrom": [[-8.351, 0.0, 0.0], [-4.176, -12.527, 0.0], [-2.124, 0.063, 46.687]], "species": ["Nb", "Nb", "Si", "Si", "Nb", "Nb", "Si", "Si", "Si", "Nb", "Si", "Si", "Si", "Si", "Si", "Si", "Si", "Si", "Si", "Si", "Si", "Si", "Nb", "Nb", "Si", "Nb", "Nb", "Nb", "Ga", "Ga", "Ga", "Ga", "Ga", "Ga", "Sb", "Sb", "Sb", "Sb", "Sb", "Sb", "Ga", "Ga", "Ga", "Ga", "Ga", "Ga", "As", "As", "As", "As", "As", "As", "Ga", "Ga", "Ga", "Ga", "Ga", "Ga", "Sb", "Sb", "Sb", "Sb", "Sb", "Sb", "Ga", "Ga", "Ga", "Ga", "Ga", "Ga", "As", "As", "As", "As", "As", "As", "Ga", "Ga", "Ga", "Ga", "Ga", "Ga", "Sb", "Sb", "Sb", "Sb", "Sb", "Sb", "Ga", "Ga", "Ga", "Ga", "Ga", "Ga", "As", "As", "As", "As", "As", "As", "Ga", "Ga", "Ga", "Ga", "Ga", "Ga", "Sb", "Sb", "Sb", "Sb", "Sb", "Sb", "Ga", "Ga", "Ga", "Ga", "Ga", "Ga", "As", "As", "As", "As", "As", "As", "Ga", "Ga", "Ga", "Ga", "Ga", "Ga", "Sb", "Sb", "Sb", "Sb", "Sb", "Sb", "Sb", "Sb", "Si", "Nb", "Nb", "Si", "Nb", "Nb", "Si", "Si", "Si", "Si", "Nb", "Si", "Si", "Si", "Si", "Si", "Si", "Si", "Si", "Nb", "Si", "Si", "Si", "Si", "Nb", "Nb", "Nb", "Si", "Si", "Nb", "Si", "Si", "Si", "Si", "Si", "Nb", "Nb", "Nb", "Nb", "Nb", "Si", "Si", "Si", "Si", "Si", "Nb", "Nb", "Nb", "Nb", "Nb", "Si", "Si", "Si", "Si", "Si", "Si", "Si", "Si", "Si", "Si", "Si", "Si", "Si", "Si", "Si", "Si", "Si", "Si", "Si", "Si", "Nb", "Nb", "Nb", "Nb", "Nb", "Si", "Si", "Si", "Si", "Si", "Nb", "Nb", "Nb", "Nb", "Nb", "Si", "Si", "Si", "Si", "Si", "Nb", "Nb", "Nb", "Nb", "Nb", "Si", "Si", "Si", "Si", "Si", "Si", "Si", "Si", "Si", "Si"], "cartesian_positions_angstrom": [[-6.234, -12.053, -15.492], [-2.066, -4.53, -15.477], [-11.855, -12.054, -15.472], [-8.981, -7.059, -15.466], [-10.423, -9.554, -15.464], [-6.225, -2.013, -15.422], [-8.984, -12.098, -15.427], [-3.478, -1.952, -15.412], [-4.803, -9.612, -15.418], [-6.232, -7.035, -15.409], [-7.658, -9.487, -15.406], [-3.528, -6.983, -15.405], [-8.96, -2.114, -15.394], [-7.648, -4.515, -15.394], [-4.83, -4.543, -15.384], [-9.624, -8.268, -13.381], [-5.379, -10.963, -13.361], [-2.916, -5.694, -13.358], [-11.133, -10.967, -13.339], [-1.265, -3.41, -13.302], [-2.863, -0.631, -13.301], [-7.038, -8.203, -13.269], [-8.322, -0.795, -13.269], [-8.355, -10.762, -13.259], [-5.526, -0.652, -13.27], [-4.109, -8.359, -13.288], [-8.423, -5.861, -13.251], [-4.075, -3.176, -13.252], [-6.943, -3.397, -13.099], [-5.541, -5.612, -12.974], [-6.102, -9.614, -11.524], [-2.062, -2.016, -11.433], [-10.566, -9.579, -11.371], [-10.408, -6.843, -11.328], [-7.96, -1.958, -10.439], [-4.525, -2.255, -10.438], [-7.933, -6.235, -10.409], [-4.508, -6.393, -10.32], [-8.316, -10.47, -10.274], [-4.204, -10.404, -9.883], [-8.29, -4.14, -8.812], [-4.203, -0.139, -8.769], [-8.314, -8.292, -8.709], [-4.201, -4.233, -8.72], [-8.324, -0.135, -8.571], [-4.246, -8.252, -8.464], [-10.41, -8.28, -7.29], [-2.06, -4.172, -7.399], [-6.327, -8.341, -7.183], [-6.267, -4.171, -7.298], [-10.398, -12.527, -7.262], [-6.298, -12.594, -7.318], [-10.425, -10.395, -5.916], [-10.42, -6.21, -5.922], [-6.278, -10.48, -5.905], [-6.282, -6.227, -5.881], [-6.256, -2.1, -5.898], [-2.094, -2.136, -5.927], [-8.351, -10.439, -4.326], [-8.351, -6.264, -4.326], [-4.176, -10.439, -4.326], [-4.176, -6.264, -4.326], [-4.176, -2.088, -4.326], [-8.351, -2.088, -4.326], [-8.351, -8.351, -2.748], [-8.351, -4.176, -2.748], [-4.176, -8.351, -2.748], [-4.176, -4.176, -2.748], [-8.351, -12.527, -2.748], [0.0, 0.0, -2.748], [-10.439, -8.351, -1.374], [-2.088, -4.176, -1.374], [-6.264, -8.351, -1.374], [-6.264, -4.176, -1.374], [-10.439, -12.527, -1.374], [-6.264, -12.527, -1.374], [-10.439, -10.439, 0.0], [-10.439, -6.264, 0.0], [-6.264, -10.439, 0.0], [-6.264, -6.264, 0.0], [-6.264, -2.088, 0.0], [-2.088, -2.088, 0.0], [-8.351, -10.439, 1.579], [-8.351, -6.264, 1.579], [-4.176, -10.439, 1.579], [-4.176, -6.264, 1.579], [-4.176, -2.088, 1.579], [-8.351, -2.088, 1.579], [-8.351, -8.351, 3.158], [-8.351, -4.176, 3.158], [-4.176, -8.351, 3.158], [-4.176, -4.176, 3.158], [-8.351, -12.527, 3.158], [0.0, 0.0, 3.158], [-10.439, -8.351, 4.531], [-2.088, -4.176, 4.531], [-6.264, -8.351, 4.531], [-6.264, -4.176, 4.531], [-10.439, -12.527, 4.531], [-6.264, -12.527, 4.531], [-10.438, -10.434, 5.937], [-10.45, -6.273, 5.916], [-6.269, -10.433, 5.937], [-6.257, -6.274, 5.917], [-6.266, -2.082, 5.876], [-2.091, -2.082, 5.875], [-8.355, -2.066, 7.431], [-4.179, -2.076, 7.434], [-8.354, -6.313, 7.489], [-4.177, -6.292, 7.528], [-4.178, -10.42, 7.541], [-8.354, -10.441, 7.552], [-8.353, -4.165, 8.956], [-4.175, -4.139, 9.013], [-12.527, -12.552, 9.069], [-4.177, -0.052, 9.082], [-8.352, -8.351, 9.166], [-4.174, -8.352, 9.189], [-6.303, -4.128, 10.333], [-2.05, -4.132, 10.338], [-2.077, -0.055, 10.458], [-6.278, -0.049, 10.46], [-6.279, -8.348, 10.601], [-10.424, -8.346, 10.608], [-6.291, -2.134, 11.823], [-2.072, -2.137, 11.827], [-6.259, -6.106, 11.837], [-2.092, -6.108, 11.846], [-10.379, -10.554, 11.951], [-6.335, -10.561, 11.945], [-4.184, -2.516, 13.37], [-4.178, -5.452, 13.396], [-8.351, -5.447, 13.402], [-4.182, -11.028, 13.45], [-8.359, -11.247, 13.619], [-8.357, -2.127, 13.703], [-6.274, -8.233, 14.303], [-10.462, -8.234, 14.347], [-9.784, -12.102, 16.01], [-4.192, -6.734, 16.002], [-8.36, -4.365, 16.011], [-6.923, -12.088, 16.022], [-4.186, -12.078, 16.023], [-8.354, -9.617, 16.037], [-6.851, -1.961, 16.078], [-1.519, -1.94, 16.081], [-2.762, -4.337, 16.082], [-5.617, -4.339, 16.09], [-4.184, -1.959, 16.123], [-9.839, -6.537, 16.167], [-6.908, -6.589, 16.166], [-5.646, -9.868, 16.17], [-11.043, -9.922, 16.178], [-2.795, -7.039, 18.218], [-5.563, -6.897, 18.225], [-6.96, -4.496, 18.237], [-5.592, -11.938, 18.235], [-8.362, -1.951, 18.243], [-9.766, -9.377, 18.231], [-9.77, -4.348, 18.241], [-11.119, -12.086, 18.238], [-6.974, -9.532, 18.238], [-8.359, -11.993, 18.246], [-4.182, -9.453, 18.241], [-8.367, -6.974, 18.247], [-2.781, -2.019, 18.284], [-5.589, -1.888, 18.283], [-4.186, -4.438, 18.29], [-9.111, -3.198, 20.414], [-4.935, -0.697, 20.416], [-4.937, -10.726, 20.39], [-9.122, -8.212, 20.413], [-4.949, -5.71, 20.415], [-6.28, -3.212, 20.42], [-2.094, -0.698, 20.421], [-10.455, -10.722, 20.393], [-6.276, -8.217, 20.39], [-2.097, -5.715, 20.395], [-3.43, -3.202, 20.43], [-7.609, -0.707, 20.413], [-7.607, -10.734, 20.405], [-3.425, -8.22, 20.413], [-7.611, -5.712, 20.402], [-8.363, -4.464, 22.566], [-4.187, -1.954, 22.572], [-4.187, -11.973, 22.563], [-8.363, -9.473, 22.559], [-4.188, -6.966, 22.563], [-5.61, -4.533, 22.58], [-1.433, -2.027, 22.58], [-9.788, -12.04, 22.57], [-5.61, -9.539, 22.564], [-9.786, -7.032, 22.571], [-6.937, -1.881, 22.579], [-6.937, -11.901, 22.578], [-11.115, -9.403, 22.57], [-6.938, -6.898, 22.57], [-2.759, -4.398, 22.575], [-5.612, -1.887, 24.75], [-5.61, -11.907, 24.747], [-9.786, -9.399, 24.742], [-5.612, -6.896, 24.748], [-9.786, -4.394, 24.751], [-6.938, -4.536, 24.752], [-2.76, -2.035, 24.751], [-11.114, -12.053, 24.747], [-6.936, -9.545, 24.744], [-2.762, -7.042, 24.749], [-4.186, -4.464, 24.757], [-8.361, -1.958, 24.758], [-8.362, -11.978, 24.753], [-4.187, -9.47, 24.751], [-8.363, -6.968, 24.754], [-9.113, -3.214, 26.916], [-4.931, -0.712, 26.912], [-4.935, -10.727, 26.908], [-9.116, -8.224, 26.913], [-4.939, -5.716, 26.919], [-6.274, -3.214, 26.918], [-2.094, -0.712, 26.909], [-10.45, -10.726, 26.905], [-6.279, -8.223, 26.913], [-2.1, -5.722, 26.918], [-3.432, -3.215, 26.923], [-7.603, -0.712, 26.918], [-7.612, -10.722, 26.911], [-3.433, -8.22, 26.917], [-7.607, -5.719, 26.918], [-8.361, -4.465, 29.074], [-4.178, -1.96, 29.083], [-4.182, -11.982, 29.067], [-8.365, -9.476, 29.082], [-4.198, -6.978, 29.077], [-5.636, -4.537, 29.089], [-1.424, -2.035, 29.09], [-9.801, -12.054, 29.058], [-5.617, -9.546, 29.07], [-9.774, -7.041, 29.088], [-6.935, -1.893, 29.096], [-6.93, -11.919, 29.053], [-11.102, -9.403, 29.075], [-6.949, -6.899, 29.095], [-2.739, -4.391, 29.083]]}, "structure_relaxed_in_r2scan": {"lattice_angstrom": [[-8.351, 0.0, 0.0], [-4.176, -12.527, 0.0], [-2.118, 0.046, 46.676]], "species": ["Nb", "Nb", "Si", "Si", "Nb", "Nb", "Si", "Si", "Si", "Nb", "Si", "Si", "Si", "Si", "Si", "Si", "Si", "Si", "Si", "Si", "Si", "Si", "Nb", "Nb", "Si", "Nb", "Nb", "Nb", "Ga", "Ga", "Ga", "Ga", "Ga", "Ga", "Sb", "Sb", "Sb", "Sb", "Sb", "Sb", "Ga", "Ga", "Ga", "Ga", "Ga", "Ga", "As", "As", "As", "As", "As", "As", "Ga", "Ga", "Ga", "Ga", "Ga", "Ga", "Sb", "Sb", "Sb", "Sb", "Sb", "Sb", "Ga", "Ga", "Ga", "Ga", "Ga", "Ga", "As", "As", "As", "As", "As", "As", "Ga", "Ga", "Ga", "Ga", "Ga", "Ga", "Sb", "Sb", "Sb", "Sb", "Sb", "Sb", "Ga", "Ga", "Ga", "Ga", "Ga", "Ga", "As", "As", "As", "As", "As", "As", "Ga", "Ga", "Ga", "Ga", "Ga", "Ga", "Sb", "Sb", "Sb", "Sb", "Sb", "Sb", "Ga", "Ga", "Ga", "Ga", "Ga", "Ga", "As", "As", "As", "As", "As", "As", "Ga", "Ga", "Ga", "Ga", "Ga", "Ga", "Sb", "Sb", "Sb", "Sb", "Sb", "Sb", "Sb", "Sb", "Si", "Nb", "Nb", "Si", "Nb", "Nb", "Si", "Si", "Si", "Si", "Nb", "Si", "Si", "Si", "Si", "Si", "Si", "Si", "Si", "Nb", "Si", "Si", "Si", "Si", "Nb", "Nb", "Nb", "Si", "Si", "Nb", "Si", "Si", "Si", "Si", "Si", "Nb", "Nb", "Nb", "Nb", "Nb", "Si", "Si", "Si", "Si", "Si", "Nb", "Nb", "Nb", "Nb", "Nb", "Si", "Si", "Si", "Si", "Si", "Si", "Si", "Si", "Si", "Si", "Si", "Si", "Si", "Si", "Si", "Si", "Si", "Si", "Si", "Si", "Nb", "Nb", "Nb", "Nb", "Nb", "Si", "Si", "Si", "Si", "Si", "Nb", "Nb", "Nb", "Nb", "Nb", "Si", "Si", "Si", "Si", "Si", "Nb", "Nb", "Nb", "Nb", "Nb", "Si", "Si", "Si", "Si", "Si", "Si", "Si", "Si", "Si", "Si"], "cartesian_positions_angstrom": [[-6.226, -12.033, -15.459], [-2.076, -4.487, -15.478], [-11.857, -11.999, -15.456], [-8.982, -7.038, -15.454], [-10.449, -9.489, -15.444], [-6.222, -1.995, -15.369], [-8.974, -12.078, -15.412], [-3.474, -1.897, -15.387], [-4.827, -9.618, -15.383], [-6.225, -7.034, -15.36], [-7.668, -9.456, -15.368], [-3.514, -6.917, -15.395], [-8.974, -2.114, -15.344], [-7.696, -4.488, -15.409], [-4.819, -4.524, -15.403], [-9.572, -8.285, -13.348], [-5.324, -10.997, -13.283], [-2.909, -5.616, -13.309], [-11.156, -10.908, -13.328], [-1.292, -3.457, -13.234], [-2.929, -0.568, -13.263], [-7.077, -8.173, -13.212], [-8.281, -0.783, -13.283], [-8.402, -10.719, -13.244], [-5.547, -0.569, -13.249], [-4.127, -8.279, -13.341], [-8.437, -5.844, -13.259], [-4.106, -3.16, -13.298], [-6.994, -3.461, -13.083], [-5.498, -5.576, -12.986], [-6.13, -9.632, -11.538], [-2.087, -1.96, -11.479], [-10.48, -9.637, -11.375], [-10.446, -6.888, -11.369], [-8.003, -1.96, -10.455], [-4.515, -2.23, -10.443], [-8.032, -6.265, -10.394], [-4.489, -6.41, -10.326], [-8.26, -10.501, -10.196], [-4.188, -10.366, -9.913], [-8.335, -4.144, -8.829], [-4.177, -0.176, -8.736], [-8.312, -8.304, -8.682], [-4.194, -4.233, -8.75], [-8.317, -0.112, -8.6], [-4.242, -8.247, -8.444], [-10.404, -8.282, -7.265], [-2.074, -4.169, -7.39], [-6.327, -8.343, -7.162], [-6.28, -4.175, -7.334], [-10.394, -12.533, -7.268], [-6.28, -12.609, -7.306], [-10.424, -10.404, -5.917], [-10.419, -6.205, -5.917], [-6.278, -10.497, -5.906], [-6.283, -6.215, -5.886], [-6.256, -2.111, -5.911], [-2.094, -2.142, -5.918], [-8.351, -10.439, -4.326], [-8.351, -6.264, -4.326], [-4.176, -10.439, -4.326], [-4.176, -6.264, -4.326], [-4.176, -2.088, -4.326], [-8.351, -2.088, -4.326], [-8.351, -8.351, -2.748], [-8.351, -4.176, -2.748], [-4.176, -8.351, -2.748], [-4.176, -4.176, -2.748], [-8.351, -12.527, -2.748], [0.0, 0.0, -2.748], [-10.439, -8.351, -1.374], [-2.088, -4.176, -1.374], [-6.264, -8.351, -1.374], [-6.264, -4.176, -1.374], [-10.439, -12.527, -1.374], [-6.264, -12.527, -1.374], [-10.439, -10.439, 0.0], [-10.439, -6.264, 0.0], [-6.264, -10.439, 0.0], [-6.264, -6.264, 0.0], [-6.264, -2.088, 0.0], [-2.088, -2.088, 0.0], [-8.351, -10.439, 1.579], [-8.351, -6.264, 1.579], [-4.176, -10.439, 1.579], [-4.176, -6.264, 1.579], [-4.176, -2.088, 1.579], [-8.351, -2.088, 1.579], [-8.351, -8.351, 3.158], [-8.351, -4.176, 3.158], [-4.176, -8.351, 3.158], [-4.176, -4.176, 3.158], [-8.351, -12.527, 3.158], [0.0, 0.0, 3.158], [-10.439, -8.351, 4.531], [-2.088, -4.176, 4.531], [-6.264, -8.351, 4.531], [-6.264, -4.176, 4.531], [-10.439, -12.527, 4.531], [-6.264, -12.527, 4.531], [-10.442, -10.437, 5.937], [-10.45, -6.274, 5.923], [-6.265, -10.437, 5.938], [-6.252, -6.274, 5.924], [-6.264, -2.083, 5.881], [-2.089, -2.081, 5.88], [-8.353, -2.059, 7.435], [-4.176, -2.085, 7.439], [-8.352, -6.32, 7.487], [-4.175, -6.294, 7.542], [-4.178, -10.421, 7.545], [-8.354, -10.447, 7.536], [-8.351, -4.168, 8.945], [-4.166, -4.14, 9.035], [-12.532, -12.547, 9.082], [-4.19, -0.052, 9.074], [-8.355, -8.368, 9.152], [-4.174, -8.361, 9.201], [-6.31, -4.119, 10.326], [-2.029, -4.136, 10.344], [-2.101, -0.064, 10.45], [-6.274, -0.051, 10.465], [-6.297, -8.357, 10.59], [-10.408, -8.357, 10.598], [-6.282, -2.138, 11.838], [-2.071, -2.143, 11.836], [-6.276, -6.108, 11.82], [-2.053, -6.126, 11.854], [-10.393, -10.552, 11.965], [-6.336, -10.57, 11.937], [-4.177, -2.618, 13.358], [-4.174, -5.526, 13.336], [-8.326, -5.439, 13.419], [-4.202, -11.106, 13.423], [-8.36, -11.26, 13.644], [-8.359, -2.067, 13.704], [-6.283, -8.241, 14.237], [-10.44, -8.239, 14.281], [-9.824, -12.038, 15.967], [-4.184, -6.777, 16.012], [-8.359, -4.376, 16.042], [-6.879, -12.039, 15.982], [-4.178, -12.042, 16.047], [-8.356, -9.561, 16.061], [-6.808, -2.029, 16.036], [-1.551, -1.943, 16.035], [-2.748, -4.394, 16.068], [-5.634, -4.388, 16.084], [-4.182, -2.013, 16.124], [-9.832, -6.552, 16.108], [-6.905, -6.625, 16.122], [-5.661, -9.819, 16.146], [-11.046, -9.88, 16.138], [-2.781, -7.065, 18.183], [-5.557, -6.89, 18.194], [-6.944, -4.5, 18.217], [-5.595, -11.939, 18.207], [-8.361, -1.948, 18.193], [-9.778, -9.346, 18.2], [-9.792, -4.328, 18.216], [-11.102, -12.108, 18.21], [-6.967, -9.535, 18.208], [-8.35, -12.013, 18.177], [-4.184, -9.477, 18.227], [-8.36, -6.951, 18.224], [-2.783, -2.039, 18.256], [-5.586, -1.871, 18.252], [-4.188, -4.434, 18.27], [-9.112, -3.194, 20.385], [-4.94, -0.683, 20.388], [-4.949, -10.732, 20.375], [-9.128, -8.213, 20.387], [-4.958, -5.721, 20.384], [-6.268, -3.208, 20.399], [-2.091, -0.695, 20.396], [-10.45, -10.726, 20.366], [-6.275, -8.213, 20.363], [-2.094, -5.707, 20.372], [-3.408, -3.204, 20.408], [-7.597, -0.705, 20.38], [-7.608, -10.736, 20.365], [-3.417, -8.211, 20.385], [-7.593, -5.702, 20.382], [-8.359, -4.457, 22.557], [-4.183, -1.95, 22.555], [-4.183, -11.971, 22.551], [-8.357, -9.468, 22.545], [-4.19, -6.969, 22.553], [-5.609, -4.543, 22.559], [-1.434, -2.03, 22.557], [-9.788, -12.045, 22.551], [-5.612, -9.539, 22.541], [-9.793, -7.032, 22.548], [-6.928, -1.87, 22.554], [-6.929, -11.887, 22.553], [-11.107, -9.399, 22.543], [-6.938, -6.896, 22.548], [-2.754, -4.389, 22.557], [-5.607, -1.878, 24.741], [-5.61, -11.895, 24.739], [-9.785, -9.388, 24.733], [-5.615, -6.884, 24.739], [-9.786, -4.382, 24.746], [-6.934, -4.533, 24.742], [-2.755, -2.031, 24.74], [-11.107, -12.053, 24.739], [-6.935, -9.549, 24.734], [-2.762, -7.039, 24.741], [-4.183, -4.457, 24.743], [-8.355, -1.956, 24.737], [-8.358, -11.974, 24.739], [-4.184, -9.468, 24.732], [-8.366, -6.958, 24.737], [-9.122, -3.196, 26.919], [-4.944, -0.703, 26.912], [-4.944, -10.717, 26.909], [-9.123, -8.221, 26.91], [-4.95, -5.711, 26.911], [-6.276, -3.2, 26.911], [-2.09, -0.706, 26.906], [-10.447, -10.719, 26.9], [-6.275, -8.214, 26.906], [-2.093, -5.715, 26.912], [-3.421, -3.201, 26.914], [-7.591, -0.709, 26.913], [-7.601, -10.714, 26.906], [-3.422, -8.223, 26.912], [-7.598, -5.714, 26.916], [-8.362, -4.454, 29.078], [-4.171, -1.945, 29.089], [-4.177, -11.976, 29.063], [-8.368, -9.472, 29.09], [-4.194, -6.967, 29.073], [-5.642, -4.537, 29.076], [-1.427, -2.025, 29.108], [-9.797, -12.046, 29.062], [-5.634, -9.546, 29.074], [-9.773, -7.039, 29.092], [-6.925, -1.875, 29.101], [-6.921, -11.904, 29.055], [-11.103, -9.397, 29.08], [-6.943, -6.895, 29.097], [-2.736, -4.371, 29.069]]}}], "notes_on_the_results": {"notes": ["at electron barriers under 0.19 eV the Fermi level is inside r²SCAN's own conduction band, whose electrons may hold the barrier up", "the search could add or remove atoms at the chemical potentials given, as if from a reservoir, and the interface energy includes what that gained; had the two crystals been their only source, with pure elements left over or the alloy's proportions shifted, the same cells would give 1.57 J/m², or less if those elements reacted in turn", "along (001) this ordered alloy is a stack of pure planes, and the search tried only three of each face's four endings, so which parent compound's layer meets the contact, and a surplus of up to a plane, may come from that limit or from only a slight preference"]}, "run_times": ["structure search with the learned potential PET-MAD (243 atoms): 770 s on 16 vCPUs (Intel Xeon).", "r²SCAN relaxation in our DFT code (243 atoms): 409 s on 60 vCPUs (AMD EPYC).", "r²SCAN single point in our DFT code (243 atoms): 1,238 s on 60 vCPUs (Intel Xeon)."]}